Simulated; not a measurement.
{"material": "amorphous In₈₁Mg₁₉ oxide", "family": "amorphous oxide semiconductors", "design": {"base": "In", "second": "Mg", "second_percent": 19, "third": null, "third_percent": 0, "fourth": null, "fourth_percent": 0}, "nominal_atomic_percent": {"In": 33.68, "Mg": 7.9, "O": 58.42}, "method": "One cell of this glass, which learned potentials quenched from the melt and DFT then relaxed. One cell's values scatter about the glass's. Springs kept the hot anions from pairing. So fast a quench leaves more disorder than a real glass has, and the composition may really crystallise or unmix. VASP then calculated the cells in r²SCAN+rVV10 at one k-point, without spin. A cell counts as relaxed if no force is over 0.15 eV/Å. A learned potential proposes how the ions follow a strain or a field, and directions in which it slides are pinned. That can leave one cell's modulus a fifth too high. The moduli are Voigt's averages, an upper bound. Neighbours are counted within 1.32 times the cation's usual distance to its three nearest anions, and their means are over the cations. The mean bond length averages each kind of bond's median. The formation energy is from the elements' crystals and molecules, whose runs had their own cutoff and k-meshes, with no correction. The electrons' responses are plain r²SCAN's. ε∞ is from our DFT code, by perturbation theory on a 3×3×3 mesh, with the cells as VASP had relaxed them. The ions' part of κ is VASP's, with Born charges from a finite field at one k-point. The spectrum is VASP's, of independent electrons on a 3×3×3 mesh, with the empty bands raised by HSE06's shift. Tauc's line is fitted where α is 30,000 to 200,000 per cm, and no gap is given where it ends well below the cells' lowest transitions. The index is at 633 nm, from our DFT code's ε∞, with that spectrum's dispersion.", "check_against_measurements": {"summary": "Against measurements on dense films and bulk glasses of oxides and oxynitrides, this method's mean error, and its root-mean-square error in a change, were: density 1% low and 5% (45 cases); Young's modulus 18% low and 21% (29 cases); index 1% high and 3% (34 cases); dielectric constant κ 3% low and 37% (76 cases); Tauc gap 13% low and 23% (31 cases, and 1 with no value). Over amorphous materials of all sorts, they were 1% high and 2% for 50 bond lengths, and 1% high and 13% for 53 coordination numbers. No formation energy or thermal conductivity was compared. Those cases had ε∞ from VASP's finite field at one k-point, so the index and κ with our DFT code's ε∞ haven't been compared with measurements.", "properties": {"density": {"bar": "met", "least_change_taken_as_resolved": "12%"}, "Young's modulus": {"bar": "missed, with an error in a change of 21% (23% among films), against a bar of 11% and 64% for predicting no change", "least_change_taken_as_resolved": "26%"}, "refractive index": {"bar": "missed, with an error in a change of 4.1% among films, against a bar of 3.5% and 19% for predicting no change", "least_change_taken_as_resolved": "7%"}, "dielectric constant κ": {"bar": "missed, with an error in a change of 37% (45% among films), against a bar of 15% and 90% for predicting no change", "least_change_taken_as_resolved": "57%"}, "mean bond length": {"bar": "missed, with an error in a change of 2.7% among films, against a bar of 2% and 22% for predicting no change", "least_change_taken_as_resolved": "4%"}, "mean coordination number": {"bar": "missed, with an error in a change of 13% (15% among films), against a bar of 10% and 69% for predicting no change", "least_change_taken_as_resolved": "17%"}}}, "atoms_in_the_cell": {"In": 34, "Mg": 8, "O": 59}, "density_g_per_cm3": 6.456, "youngs_modulus_gpa": 124.891, "mean_coordination": 5.524, "mean_bond_length_angstrom": 2.148, "formation_energy_ev_per_atom": -1.967, "static_dielectric_constant": 15.936, "refractive_index": 2.141, "bulk_modulus_gpa": 125.458, "shear_modulus_gpa": 46.808, "electronic_dielectric_constant": 4.321, "hse06_gap_between_levels_at_gamma_ev": 1.888, "failures": [], "structure_from_the_learned_potential": {"cubic_cell_side_angstrom": 10.921, "positions_angstrom": {"In": [[9.429, 5.162, 0.792], [8.671, 1.332, 5.882], [5.241, 6.467, 1.119], [3.925, 3.665, 4.668], [6.656, 1.483, 3.518], [7.784, 7.844, 3.36], [3.748, 1.838, 2.018], [5.405, 0.519, 6.704], [10.454, 8.837, 6.475], [10.831, 10.08, 10.215], [4.251, 5.74, 7.509], [8.927, 2.2, 0.981], [2.224, 9.067, 2.355], [10.397, 6.236, 3.786], [2.03, 5.412, 2.032], [9.331, 7.238, 9.001], [2.157, 0.513, 5.064], [7.997, 10.074, 0.543], [1.849, 5.921, 5.604], [2.814, 7.749, 10.163], [10.062, 10.661, 3.119], [9.626, 4.49, 6.444], [7.115, 6.511, 6.369], [5.872, 1.68, 9.608], [0.408, 2.877, 3.479], [0.98, 5.229, 9.176], [6.736, 4.854, 9.384], [3.059, 8.998, 6.927], [3.166, 0.248, 9.911], [5.045, 9.808, 1.321], [6.119, 8.751, 9.181], [8.872, 2.2, 8.912], [7.069, 4.522, 3.616], [1.035, 2.496, 10.913]], "Mg": [[7.679, 9.43, 6.124], [0.412, 0.81, 7.418], [10.786, 7.761, 1.145], [6.325, 3.426, 6.643], [4.724, 6.825, 4.311], [3.777, 3.979, 10.593], [3.244, 2.743, 7.566], [5.286, 9.683, 4.222]], "O": [[4.157, 8.454, 2.934], [7.741, 4.649, 7.396], [3.141, 5.463, 3.832], [4.9, 8.134, 10.861], [2.486, 3.446, 1.25], [3.937, 10.323, 5.529], [9.491, 10.696, 6.954], [6.15, 9.652, 7.384], [4.764, 2.373, 6.017], [6.085, 10.666, 10.531], [9.206, 0.629, 10.308], [6.895, 0.098, 5.113], [2.489, 2.246, 3.759], [9.968, 2.506, 7.229], [0.226, 4.493, 4.975], [6.386, 8.097, 4.973], [6.18, 6.297, 2.913], [5.616, 5.177, 5.485], [9.142, 9.171, 4.418], [2.546, 6.516, 8.534], [10.223, 1.383, 4.438], [3.573, 7.232, 6.001], [3.196, 6.064, 0.485], [8.577, 7.85, 7.042], [2.928, 4.438, 6.496], [6.862, 9.09, 2.019], [9.239, 6.894, 2.151], [1.428, 8.819, 0.33], [5.021, 0.333, 2.922], [4.229, 1.13, 8.373], [7.447, 2.851, 10.272], [1.212, 10.358, 3.543], [5.518, 4.758, 0.125], [7.541, 2.881, 4.95], [1.122, 0.764, 9.556], [1.107, 7.255, 2.604], [0.042, 6.318, 10.71], [10.845, 8.674, 8.704], [3.49, 9.322, 8.918], [8.131, 0.713, 2.21], [10.133, 3.418, 10.4], [5.337, 3.137, 3.089], [0.381, 7.285, 5.373], [5.043, 3.933, 8.394], [0.098, 4.657, 2.328], [9.979, 9.593, 1.237], [8.331, 3.877, 2.067], [1.29, 10.006, 6.569], [1.851, 1.766, 6.62], [4.232, 2.005, 10.877], [8.069, 8.696, 9.919], [2.171, 3.566, 9.384], [8.496, 5.759, 4.777], [8.242, 5.93, 10.206], [7.086, 1.746, 7.681], [5.953, 6.745, 8.24], [10.501, 5.747, 7.821], [10.916, 1.709, 1.698], [3.137, 10.739, 1.076]]}}, "structure_relaxed_by_dft": {"cubic_cell_side_angstrom": 10.905, "positions_angstrom": {"In": [[9.434, 5.156, 0.797], [8.663, 1.329, 5.878], [5.251, 6.467, 1.107], [3.899, 3.662, 4.671], [6.661, 1.499, 3.511], [7.768, 7.834, 3.346], [3.75, 1.843, 2.023], [5.401, 0.522, 6.689], [10.45, 8.828, 6.473], [10.836, 10.064, 10.202], [4.248, 5.712, 7.509], [8.914, 2.201, 0.973], [2.213, 9.059, 2.366], [10.389, 6.242, 3.781], [2.033, 5.409, 2.047], [9.323, 7.23, 8.981], [2.15, 0.518, 5.061], [7.988, 10.069, 0.515], [1.814, 5.906, 5.67], [2.78, 7.706, 10.148], [10.038, 10.648, 3.109], [9.598, 4.478, 6.415], [7.096, 6.517, 6.363], [5.841, 1.728, 9.58], [0.406, 2.876, 3.466], [0.945, 5.165, 9.159], [6.743, 4.848, 9.369], [3.082, 8.991, 6.91], [3.172, 0.226, 9.904], [5.035, 9.799, 1.32], [6.077, 8.753, 9.163], [8.865, 2.185, 8.89], [7.051, 4.526, 3.612], [1.047, 2.475, 10.903]], "Mg": [[7.673, 9.415, 6.104], [0.421, 0.808, 7.42], [10.769, 7.756, 1.139], [6.318, 3.425, 6.632], [4.689, 6.828, 4.313], [3.757, 3.995, 10.602], [3.229, 2.731, 7.581], [5.284, 9.681, 4.217]], "O": [[4.15, 8.452, 2.943], [7.733, 4.65, 7.391], [3.114, 5.46, 3.858], [4.875, 8.131, 10.851], [2.473, 3.445, 1.264], [3.934, 10.316, 5.508], [9.482, 10.679, 6.959], [6.115, 9.616, 7.346], [4.769, 2.366, 5.992], [6.063, 10.672, 10.502], [9.21, 0.631, 10.285], [6.897, 0.108, 5.101], [2.481, 2.242, 3.752], [9.961, 2.508, 7.211], [0.223, 4.489, 4.964], [6.368, 8.096, 4.961], [6.153, 6.293, 2.92], [5.599, 5.171, 5.503], [9.124, 9.162, 4.411], [2.536, 6.449, 8.538], [10.188, 1.394, 4.418], [3.56, 7.207, 6.012], [3.202, 6.042, 0.497], [8.568, 7.842, 7.029], [2.918, 4.414, 6.512], [6.859, 9.063, 1.981], [9.224, 6.886, 2.141], [1.434, 8.817, 0.334], [5.038, 0.341, 2.91], [4.216, 1.109, 8.354], [7.451, 2.851, 10.258], [1.197, 10.355, 3.54], [5.519, 4.754, 0.114], [7.549, 2.902, 4.953], [1.134, 0.76, 9.542], [1.106, 7.251, 2.594], [0.06, 6.315, 10.685], [10.84, 8.655, 8.692], [3.49, 9.281, 8.911], [8.117, 0.711, 2.196], [10.15, 3.433, 10.36], [5.331, 3.147, 3.087], [0.394, 7.299, 5.352], [5.06, 3.883, 8.384], [0.092, 4.651, 2.315], [9.963, 9.579, 1.232], [8.312, 3.87, 2.064], [1.302, 9.992, 6.569], [1.847, 1.772, 6.614], [4.221, 2.02, 10.868], [8.035, 8.677, 9.888], [2.183, 3.536, 9.375], [8.477, 5.77, 4.762], [8.256, 5.909, 10.188], [7.086, 1.74, 7.659], [5.937, 6.729, 8.245], [10.512, 5.747, 7.764], [10.892, 1.699, 1.687], [3.125, 10.738, 1.092]]}}, "run_times": ["melt and quench on the learned potential PET-MAD-S 1.6, 6 runs (101 atoms): 5,435 to 9,519 s each on 4 vCPUs (Intel Xeon).", "r²SCAN response to a field in our DFT code, 4 runs (101 atoms): 26 to 29 s each on one H100."]}